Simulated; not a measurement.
{"formula": "MgZnSi2As4", "space_group": "I-4", "property": "Raman spectrum", "method": {"name": "harmonic modes at Γ, from force constants, Born charges and Raman tensors by perturbation theory in r²SCAN, with Placzek's formula for a powder's areas at 532 nm and 300 K, off resonance", "program": "The DFT code, with our own scripts for the modes, their symmetries and their areas", "known_error": "In our tests on 40 insulators, half of 110 measured Raman lines were met within 1.4%, and nine in ten within 7%; the line of largest area was the one that is measured strongest in 8 of 10 crystals (whose spectra we took from memory), and no efficiency was set against a measured one."}, "notes": ["Strongest means of largest area. Widths aren't calculated, and a narrow line may stand taller.", "Only a few kinds of bond are examined in naming a mode's motion, so it may also stretch others.", "Stability away from Γ wasn't calculated.", "The remaining notes are on the crystal's structure and ground state.", "The gap in r²SCAN is typically 20 to 30% too narrow, by our tests."], "caution": "Some of these results are doubtful; see the notes after them.", "values": {"lines_allowed_by_symmetry": 15, "strongest_line_cm-1": 136, "strongest_line_percent_of_area": 32, "strongest_line_efficiency_1e-9_per_cm_per_sr": 1100, "total_efficiency_1e-9_per_cm_per_sr": 3600, "lines": [{"frequency_cm-1": 80, "symmetry": "E", "area_percent_of_strongest": 28, "kinetic_energy_and_motion": "As 60%, Zn 26%"}, {"frequency_cm-1": 108, "symmetry": "B", "area_percent_of_strongest": 15, "kinetic_energy_and_motion": "Zn 53%, As 35%"}, {"frequency_cm-1": 132, "symmetry": "B", "area_percent_of_strongest": 25, "kinetic_energy_and_motion": "As 63%, Mg 26%"}, {"frequency_cm-1": 136, "symmetry": "E", "area_percent_of_strongest": 100, "kinetic_energy_and_motion": "As 71%, Si 16%"}, {"frequency_cm-1": 186, "symmetry": "A", "area_percent_of_strongest": 41, "kinetic_energy_and_motion": "As 100%"}, {"frequency_cm-1": 197, "symmetry": "A", "area_percent_of_strongest": 24, "kinetic_energy_and_motion": "As 100%"}, {"frequency_cm-1": 201, "symmetry": "E", "area_percent_of_strongest": 5, "kinetic_energy_and_motion": "Zn 49%, As 47%; stretches Zn–As"}, {"frequency_cm-1": 221, "symmetry": "A", "area_percent_of_strongest": 3, "kinetic_energy_and_motion": "As 100%"}, {"frequency_cm-1": 223, "symmetry": "B", "area_percent_of_strongest": 12, "kinetic_energy_and_motion": "As 68%, Zn 31%; stretches Zn–As"}, {"frequency_cm-1": 307, "symmetry": "B", "area_percent_of_strongest": 6, "kinetic_energy_and_motion": "Mg 66%, As 34%"}, {"frequency_cm-1": 307, "symmetry": "E", "area_percent_of_strongest": 16, "kinetic_energy_and_motion": "Mg 79%, As 18%"}, {"frequency_cm-1": 368, "symmetry": "B", "area_percent_of_strongest": 17, "kinetic_energy_and_motion": "Si 72%, As 27%; stretches Si–As"}, {"frequency_cm-1": 371, "symmetry": "E", "area_percent_of_strongest": 12, "kinetic_energy_and_motion": "Si 82%, As 17%; stretches Si–As"}, {"frequency_cm-1": 392, "symmetry": "E", "area_percent_of_strongest": 8, "kinetic_energy_and_motion": "Si 80%, As 20%; stretches Si–As"}, {"frequency_cm-1": 392, "symmetry": "B", "area_percent_of_strongest": 3, "kinetic_energy_and_motion": "Si 91%; stretches Si–As"}], "optical_modes_by_where_symmetry_allows_them": {"Raman": "3A", "Raman and infrared": "6B + 6E"}, "mean_electronic_permittivity": 9.9}, "structure": {"cell": {"a": 5.742, "c": 10.893}, "sites": [["Mg", "2a", 0, 0, 0], ["Zn", "2c", 0, 0.5, 0.25], ["Si", "2b", 0, 0, 0.5], ["Si", "2d", 0, 0.5, 0.75], ["As", "8g", 0.2253, 0.2425, 0.6282]], "relaxed_in": "r²SCAN", "starting_structure": "a calculated one from the Open Quantum Materials Database"}, "ground_state": {"method": "r²SCAN", "program": "dft", "energy_above_hull_meV_per_atom": 14, "magnetic_order": "none"}, "notes_on_the_results": {"notes": ["With a least direct gap of only 1.49 eV in r²SCAN, the Raman strengths are rough, and in our test a gap of 1.2 eV gave ZnO the wrong strongest line. They grow fast as a gap narrows, so any error in the gap shows in them, and a laser of 2.33 eV that is near the real gap, or above it, gives other strengths, by resonance.", "Polar modes are given at their transverse frequencies, with only the Raman area that is scattered within about 15 cm⁻¹ of those. Their longitudinal and oblique waves scatter at other frequencies, up to 408 cm⁻¹, and are left out of the lines, the total and the shares."]}, "run_times": {"this_property": ["r²SCAN DFPT Γ-point phonons, permittivity and Born charges with their ground state (8 atoms, 128 k-points, further k-points of its own for the field's response): 58 s on 16 vCPUs (AMD EPYC).", "r²SCAN DFPT Raman tensors and χ⁽²⁾ with their ground state (8 atoms, 4×4×4 k-mesh, 8×8×8 k-mesh for the density and further k-points of its own for the field's response): 5.9 min on 16 vCPUs (AMD EPYC).", "Together these used 1.8 vCPU-hours."]}}